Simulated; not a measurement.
{"property": "core-level binding energies and their shifts (XPS)", "surface": "bare amorphous InGaZnO₄", "species": "MoO2Cl2 (dichlorodioxomolybdenum), adsorbed whole. Its Mo is bonded to 2 O of the surface; 1 of its Cl is bonded to 1 In of the surface; 1 of its Cl is bonded to 1 Zn of the surface; 1 of its O is bonded to 1 Ga of the surface.", "structure_from": "r²SCAN+rVV10 in our DFT code relaxed it, after a search with a learned potential. It's the lowest structure found in which the adsorbate stays whole, but the search also met a lower product of a reaction. In that functional it lies at -3.07 eV from the clean slab and the free adsorbate.", "series": ["Core levels after adsorption of compounds of Mo on bare amorphous InGaZnO₄, changing the ligands"], "slab": "The slab was cut from a glass that the learned potential PET-MAD-S 1.6 quenched from the melt, and that r²SCAN+rVV10 relaxed to zero stress. Its lower part is held, and carries three split water molecules. That potential placed the water, and annealed the slab, and r²SCAN+rVV10 then chose among several forms. Here its cell has 53 O, 12 Zn, 12 In, 12 Ga, 6 H, Mo and 2 Cl in all, on 1.16 nm², which makes 0.86 of the added species per nm². This is one patch of 1.2 nm² of one glass, whose sites differ from each other and from other patches'.", "definition": "A binding energy is the energy that takes one electron out of that atom's core shell, with the other electrons relaxed and the nuclei held, as in the main line of an X-ray photoelectron spectrum (XPS). It counts from the clean face's vacuum level, with the substrate's own lines held where they are on the clean face, as spectra are aligned in practice. A measured spectrum counts from the sample's Fermi level, and so lies several eV lower, so it's the distances between the lines here, the substrate's included, that compare with one. A shift is this line less the other, so that a positive one is a higher binding energy. Its initial-state part is the change in the depth of the shell's Kohn–Sham level without a hole, and its final-state part is the rest, which is negative where the hole is better screened. Satellites, multiplets and vibrations are left out.", "method": "Plane-wave PAW DFT in VASP 6.6.1, in r²SCAN, HSE06 and PBEsol, all on that one structure, with a cutoff of 450 eV, real-space projectors, Gaussian smearing of 0.05 eV, the Γ point, and the Coulomb kernel cut off across the vacuum. The PAW files are O, Zn, In_d, Ga_d, H, Mo_sv and Cl_GW. Each energy is the difference of two self-consistent total energies, with and without the hole (ΔSCF). The hole is spherical and has no spin, and the rest of the core is frozen. The runs have no spin. The electron leaves the slab. Our own classical correction turns the thin slab, with a hole in every cell, into a thick solid with one hole. It treats the hole as a charge in a layered dielectric (after Komsa and Pasquarello, Phys. Rev. Lett. 110, 095505, 2013), whose permittivity is the slab's own answer to a field in r²SCAN. With a hole the bands' fillings are held, with few or no empty bands, so VASP's warnings of too few bands and of their order are expected. The energy is minimised until a step gains under 3 meV, or for at most 16 steps (twice, if those still gain over 30), in PBEsol from the ground state's orbitals, and then in each other functional from the last one's. That aims at the state which grows out of the ground state, though where the hole pulls an empty level down, electrons can drift into it. Charges are Bader's, from critic2, and count the hole's own. They're only a rough guide to a shift, since a hole makes its atom's basin swell, and the border between two atoms of one element moves easily. So a species' gain of Bader electrons overstates what the hole draws from the slab, most of all where its atom is bonded to the surface. A bond here is a distance within about 0.4 Å of the sum of two covalent radii.", "scale": "", "known_errors": "Our lab check was on OH, water and small molecules on oxides, half of them on TiO₂. r²SCAN missed 14 measured shifts between two lines of one element in one sample by 0.30 eV on average, or 11% of their mean size (HSE06 by 0.31 eV and PBEsol by 0.29 eV), and by 1.1 at most, and had the right sign in 14 of the 14 of 0.2 eV or more. It missed 4 distances between lines of unlike elements by 0.34 eV on average, or 0.16% (HSE06 by 0.26 eV and PBEsol by 0.53 eV), and by 0.5 at most. That met our own marks. It had no case like this one, with such a species on this sort of substrate, so these values' errors may be larger. A transition metal's own line in a compound is less sure: r²SCAN missed 6 measured shifts of Ti, Cr, Fe and Co between gases by 0.45 eV on average, or 18% (HSE06 by 0.30 eV). The scale of Mo, Zn, In and Ga is set in a metallic crystal, and carries over to other materials less well. On such scales r²SCAN's binding energies of gases were off from measurements by -0.1 to +0.1 eV for Sn, -1.2 to -0.3 eV for Ti, -1.1 to -0.3 eV for Cr, +0.3 to +0.4 eV for Fe and +0.2 to +0.9 eV for Co (at most 0.3%), and no other element was tested. A distance between such a line and another element's has that error too, and shifts between like compounds should be surer. On the molecules by which we chose the PAW files, r²SCAN's shifts differed on average from those of all-electron PySCF, whose whole core relaxes, by 0.17 eV for Mo (3%; 4 molecules; 0.04 eV in the final-state part alone), 0.09 eV for Cl (3%; 7 molecules; 0.03 eV in the final-state part alone), 0.03 eV for O (2%; 8 molecules; 0.05 eV in the final-state part alone), 0.14 eV for Zn (6%; 3 molecules; 0.29 eV in the final-state part alone), 0.04 eV for In (2%; 3 molecules; 0.08 eV in the final-state part alone) and 0.04 eV for Ga (2%; 4 molecules; 0.29 eV in the final-state part alone). In tests on a few insulators and semiconductors, a line moved by 0.03 eV on average and 0.16 at most with the holes twice as far apart, at the same coverage (21 holes, in PBEsol); by 0.03 eV on average and 0.10 at most with a thicker slab (9 holes, in PBEsol); by 0.01 eV on average and 0.08 at most with a finer k-mesh (15 holes, in PBEsol); by 0.03 eV on average and 0.13 at most with a cutoff of 600 eV and exact projectors (9 holes, in r²SCAN). Between our thin slabs of one compound, the distance of the substrate's own lines from each other varies by up to about 0.4 eV (0.7 in SrTiO₃). No shift of a surface species from a free molecule was checked against measurements, and such a one also has the error of the face's vacuum level. The lines are for this coverage, and include the field of the species in the other cells. In three PBEsol tests outside metals, a quarter of the coverage moved a line by 0.14 to 0.37 eV, or 14 to 27% of the species' change to the vacuum level. A line also depends on its structure: bonds 0.02 Å shorter moved one molecule's Hf 4f by 0.22 eV.", "doubts_on_the_structure": ["It counts as whole, but has 1 Mo–Cl bond stretched by over 18%, and so has gone part of the way to a reaction."], "not_calculated": "The lines of 1 further sort of atom in or beside the species.", "substrate": {"about": "Its own lines are of a hole on one atom near the clean slab's middle, which is only 5 Å under its outermost atoms, moved by their initial-state shifts to the mean of that element's atoms there.", "binding_energy_eV": {"In 3d5/2": {"r²SCAN": 450.38, "HSE06": 450.5, "PBEsol": 450.19}, "Ga 2p3/2": {"r²SCAN": 1123.01, "HSE06": 1123.15, "PBEsol": 1122.76}, "Zn 2p3/2": {"r²SCAN": 1027.16, "HSE06": 1027.3, "PBEsol": 1027.0}, "O 1s": {"r²SCAN": 536.04, "HSE06": 536.05, "PBEsol": 536.09}}, "standard_deviation_of_those_atoms'_levels_in_r²SCAN_eV": {"In": 0.25, "Ga": 0.2, "Zn": 0.23, "O": 0.27}, "electronic_permittivity_in_the_slab's_middle_in_r²SCAN": 4.2, "change_of_the_vacuum_level_from_the_clean_face's_in_r²SCAN_eV": 0.07}, "lines": [{"line": "Mo 3d5/2", "atom": "Mo1", "which_is": "Mo in MoO2Cl2, bonded to 2 O and 2 Cl, and to 2 O of the surface", "atoms_like_it_with_itself": 1, "bond_lengths_ang": {"O": [1.67, 1.73], "Cl": [2.44, 2.66], "surface O": [1.93, 2.41]}, "height_over_the_clean_face's_outermost_heavy_atom_ang": 0.5, "doubt": "Its energy was slow to settle, probably as electrons drifted into a level that the hole pulls down. So every functional's value may include some or all of that transfer, and a measured line may be split, or lie higher. The functionals differ by over 1 eV, which is far more than usual.", "binding_energy_eV": {"r²SCAN": 238.7, "HSE06": 239.57, "PBEsol": 238.1}, "shifts": [{"from": "free MoO2Cl2's Mo bonded to 2 O and 2 Cl", "eV": {"r²SCAN": -0.92, "HSE06": -0.7, "PBEsol": -1.04}, "initial-state_part_in_r²SCAN_eV": 0.79, "final-state_part_in_r²SCAN_eV": -1.71}], "in_r²SCAN": {"bader_charge_without_and_with_the_hole_e": [2.6, 2.29], "species'_gain_of_bader_electrons_with_the_hole": 0.53, "correction_for_the_hole's_images_already_included_eV": 2.79}}, {"line": "Cl 2p3/2", "atom": "Cl2", "which_is": "Cl in MoO2Cl2, bonded to Mo, and to In of the surface", "atoms_like_it_with_itself": 1, "bond_lengths_ang": {"Mo": [2.66], "surface In": [2.54]}, "height_over_the_clean_face's_outermost_heavy_atom_ang": 0.4, "binding_energy_eV": {"r²SCAN": 204.86, "HSE06": 204.96, "PBEsol": 204.78}, "shifts": [{"from": "free MoO2Cl2's Cl bonded to Mo", "eV": {"r²SCAN": -1.69, "HSE06": -1.63, "PBEsol": -1.79}, "initial-state_part_in_r²SCAN_eV": -0.33, "final-state_part_in_r²SCAN_eV": -1.36}], "in_r²SCAN": {"bader_charge_without_and_with_the_hole_e": [-0.63, 0.04], "species'_gain_of_bader_electrons_with_the_hole": 0.24, "correction_for_the_hole's_images_already_included_eV": 2.8}}, {"line": "O 1s", "atom": "O3", "which_is": "O in MoO2Cl2, bonded to Mo, and to Ga of the surface", "atoms_like_it_with_itself": 1, "bond_lengths_ang": {"Mo": [1.73], "surface Ga": [2.21]}, "height_over_the_clean_face's_outermost_heavy_atom_ang": 0.0, "doubt": "Its energy was slow to settle, probably as electrons drifted into a level that the hole pulls down. So every functional's value may include some or all of that transfer, and a measured line may be split, or lie higher. ", "binding_energy_eV": {"r²SCAN": 537.18, "HSE06": 537.3, "PBEsol": 537.17}, "shifts": [{"from": "the substrate's own line", "eV": {"r²SCAN": 1.15, "HSE06": 1.25, "PBEsol": 1.08}, "initial-state_part_in_r²SCAN_eV": 1.42, "final-state_part_in_r²SCAN_eV": -0.27}, {"from": "free MoO2Cl2's O bonded to Mo", "eV": {"r²SCAN": -1.21, "HSE06": -1.14, "PBEsol": -1.3}, "initial-state_part_in_r²SCAN_eV": 0.3, "final-state_part_in_r²SCAN_eV": -1.51}], "in_r²SCAN": {"bader_charge_without_and_with_the_hole_e": [-0.86, -0.59], "species'_gain_of_bader_electrons_with_the_hole": 0.35, "correction_for_the_hole's_images_already_included_eV": 2.8}}, {"line": "Cl 2p3/2", "atom": "Cl4", "which_is": "Cl in MoO2Cl2, bonded to Mo, and to Zn of the surface", "atoms_like_it_with_itself": 1, "bond_lengths_ang": {"Mo": [2.44], "surface Zn": [2.34]}, "height_over_the_clean_face's_outermost_heavy_atom_ang": 0.6, "binding_energy_eV": {"r²SCAN": 205.36, "HSE06": 205.47, "PBEsol": 205.29}, "shifts": [{"from": "free MoO2Cl2's Cl bonded to Mo", "eV": {"r²SCAN": -1.18, "HSE06": -1.12, "PBEsol": -1.28}, "initial-state_part_in_r²SCAN_eV": 0.16, "final-state_part_in_r²SCAN_eV": -1.34}], "in_r²SCAN": {"bader_charge_without_and_with_the_hole_e": [-0.54, 0.08], "species'_gain_of_bader_electrons_with_the_hole": 0.3, "correction_for_the_hole's_images_already_included_eV": 2.83}}, {"line": "O 1s", "atom": "O5", "which_is": "O in MoO2Cl2, bonded to Mo", "atoms_like_it_with_itself": 1, "bond_lengths_ang": {"Mo": [1.67]}, "height_over_the_clean_face's_outermost_heavy_atom_ang": 2.1, "doubt": "Its energy was slow to settle, probably as electrons drifted into a level that the hole pulls down. So every functional's value may include some or all of that transfer, and a measured line may be split, or lie higher. ", "binding_energy_eV": {"r²SCAN": 537.27, "HSE06": 537.45, "PBEsol": 537.22}, "shifts": [{"from": "the substrate's own line", "eV": {"r²SCAN": 1.23, "HSE06": 1.41, "PBEsol": 1.13}, "initial-state_part_in_r²SCAN_eV": 1.51, "final-state_part_in_r²SCAN_eV": -0.28}, {"from": "free MoO2Cl2's O bonded to Mo", "eV": {"r²SCAN": -1.13, "HSE06": -0.99, "PBEsol": -1.25}, "initial-state_part_in_r²SCAN_eV": 0.38, "final-state_part_in_r²SCAN_eV": -1.51}], "in_r²SCAN": {"bader_charge_without_and_with_the_hole_e": [-0.71, -0.47], "species'_gain_of_bader_electrons_with_the_hole": 0.4, "correction_for_the_hole's_images_already_included_eV": 2.85}}, {"line": "Zn 2p3/2", "atom": "Zn6", "which_is": "surface Zn bonded to 3 O, and to Cl of the species", "atoms_like_it_with_itself": 1, "bond_lengths_ang": {"O": [1.93, 1.97, 1.97], "species Cl": [2.34]}, "height_over_the_clean_face's_outermost_heavy_atom_ang": -1.7, "binding_energy_eV": {"r²SCAN": 1027.79, "HSE06": 1027.95, "PBEsol": 1027.59}, "shifts": [{"from": "the substrate's own line", "eV": {"r²SCAN": 0.63, "HSE06": 0.65, "PBEsol": 0.6}, "initial-state_part_in_r²SCAN_eV": 0.61, "final-state_part_in_r²SCAN_eV": 0.02}], "in_r²SCAN": {"bader_charge_without_and_with_the_hole_e": [1.26, 1.84], "correction_for_the_hole's_images_already_included_eV": 2.62}}, {"line": "In 3d5/2", "atom": "In7", "which_is": "surface In bonded to 4 O, and to Cl of the species", "atoms_like_it_with_itself": 1, "bond_lengths_ang": {"O": [1.97, 2.06, 2.19, 2.33], "species Cl": [2.54]}, "height_over_the_clean_face's_outermost_heavy_atom_ang": -1.2, "binding_energy_eV": {"r²SCAN": 450.83, "HSE06": 450.93, "PBEsol": 450.63}, "shifts": [{"from": "the substrate's own line", "eV": {"r²SCAN": 0.44, "HSE06": 0.43, "PBEsol": 0.43}, "initial-state_part_in_r²SCAN_eV": 0.38, "final-state_part_in_r²SCAN_eV": 0.06}], "in_r²SCAN": {"bader_charge_without_and_with_the_hole_e": [1.85, 2.27], "correction_for_the_hole's_images_already_included_eV": 2.65}}, {"line": "Ga 2p3/2", "atom": "Ga8", "which_is": "surface Ga bonded to 4 O, and to O of the species", "atoms_like_it_with_itself": 1, "bond_lengths_ang": {"O": [1.81, 1.88, 1.92, 1.94], "species O": [2.21]}, "height_over_the_clean_face's_outermost_heavy_atom_ang": -2.2, "binding_energy_eV": {"r²SCAN": 1123.61, "HSE06": 1123.78, "PBEsol": 1123.33}, "shifts": [{"from": "the substrate's own line", "eV": {"r²SCAN": 0.6, "HSE06": 0.63, "PBEsol": 0.58}, "initial-state_part_in_r²SCAN_eV": 0.36, "final-state_part_in_r²SCAN_eV": 0.24}], "in_r²SCAN": {"bader_charge_without_and_with_the_hole_e": [1.94, 2.33], "correction_for_the_hole's_images_already_included_eV": 2.58}}, {"line": "O 1s", "atom": "O9", "which_is": "surface O bonded to Ga, Zn and In, and to Mo of the species", "atoms_like_it_with_itself": 1, "bond_lengths_ang": {"Ga": [1.92], "Zn": [1.97], "In": [2.22], "species Mo": [2.41]}, "height_over_the_clean_face's_outermost_heavy_atom_ang": -1.9, "binding_energy_eV": {"r²SCAN": 536.34, "HSE06": 536.38, "PBEsol": 536.38}, "shifts": [{"from": "the substrate's own line", "eV": {"r²SCAN": 0.3, "HSE06": 0.33, "PBEsol": 0.3}, "initial-state_part_in_r²SCAN_eV": 0.36, "final-state_part_in_r²SCAN_eV": -0.06}], "in_r²SCAN": {"bader_charge_without_and_with_the_hole_e": [-1.31, -0.82], "correction_for_the_hole's_images_already_included_eV": 2.61}}], "agreement_of_the_functionals": {"shifts_whose_sign_they_agree_on": 11, "shifts_whose_sign_they_disagree_on": 0, "their_mean_span": "0.15 eV, or 16% of the shifts' mean size"}, "clean_face's_top_atoms'_binding_energies_in_r²SCAN_eV": ["Ga bonded to 4 O, 2.5 Å deep: 1122.68", "Ga bonded to 4 O, 1.2 Å deep: 1123.17", "Zn bonded to 3 O, 3.0 Å deep: 1027.48", "Zn bonded to 3 O, 1.9 Å deep: 1028.13", "O bonded to Ga and In, 0.0 Å deep: 535.19", "In bonded to 4 O, 1.1 Å deep: 450.23", "O bonded to 2 Ga and Zn, 3.1 Å deep: 536.43", "O bonded to Zn and 2 Ga, 0.9 Å deep: 537.14", "O bonded to Ga, Zn and In, 2.0 Å deep: 536.06", "O bonded to Ga, Zn and In, 2.1 Å deep: 536.50", "O bonded to 3 Ga, 2.8 Å deep: 535.98", "O bonded to 3 Ga, 1.5 Å deep: 537.15", "O bonded to 2 Ga, 0.4 Å deep: 535.70"], "structure": {"about": "In Å, with z along the outward normal. The atoms with lines are numbered, and the rest of the species and the slab's nearest atoms follow.", "cell_ang": [[10.829, 0.0, 0.0], [0.318, 10.751, 0.0], [0.0, 0.0, 24.0]], "atoms": ["Mo1 0.00 0.00 0.00", "Cl2 2.25 -1.42 -0.07", "O3 -1.49 0.75 -0.44", "Cl4 -0.84 -2.29 0.16", "O5 0.10 0.22 1.65", "Zn6 -0.73 -2.39 -2.18", "In7 3.01 0.39 -1.67", "Ga8 -1.54 0.89 -2.65", "O9 -0.24 -0.49 -2.35", "O -3.27 0.43 -2.88", "O -0.89 2.61 -2.29", "O -2.57 -2.54 -2.72", "O 1.25 1.28 -0.72", "O -0.87 0.86 -4.47", "O 4.86 1.00 -1.42", "O 0.60 -3.62 -2.95", "O 2.52 -0.97 -3.14", "In 0.80 -0.46 -4.31", "O 2.32 2.14 -3.05", "Ga -3.04 -4.27 -2.36", "Ga 5.73 0.85 -2.97", "Ga 0.95 2.64 -1.98", "Ga 0.03 -4.02 -4.71", "Zn 2.59 -2.81 -2.84", "Ga -1.16 2.46 -5.38", "O 0.12 -2.23 -5.31", "In 7.41 -1.26 -4.20", "O -2.68 3.20 -4.67", "O -1.70 -5.31 -3.34", "O 5.36 -0.76 -3.93"]}, "run_times": ["the ground state of a slab in VASP, in PBEsol and then r²SCAN and then HSE06, with its answer to a field (98 atoms): 2,756 s on 16 vCPUs (AMD EPYC).", "a core hole of a slab in VASP, in PBEsol and then r²SCAN and then HSE06, 9 runs (98 atoms): 937 to 1,620 s each on 16 vCPUs (AMD EPYC, Intel Xeon)."]}